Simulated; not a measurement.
{"formula": "Sr3FeRhO6", "space_group": "R-3c", "property": "lattice thermal conductivity", "of": {"temperature_K": 600}, "method": {"name": "the phonons' Boltzmann equation with three-phonon, four-phonon and isotope scattering but none by spins, and wave-like tunnelling between branches, on forces from r²SCAN+U", "program": "The DFT code, phono3py 4.13 and FourPhonon 1.3, with our own scripts for the force constants", "known_error": "In our test of r²SCAN near 300 K on 7 crystals with such strongly damped phonons, it was typically a factor of 1.4 from the measured value, and mostly too low. None of those was a metal or a magnet, or held hydrogen."}, "notes": ["The crystal is taken as perfectly ordered, and any mixing of its elements on one kind of site, as in a solid solution, would usually lower the conductivity, and greatly if their masses differ widely.", "The conductivity is a mean over directions, for the perfect lattice as it is at 0 K, whether or not that survives to this temperature.", "The force constants were fitted to the forces in 64 randomly displaced supercells, with Born charges found by perturbation theory with PBEsol+U, on the crystal as relaxed in that, with a U of 3.5 eV on Fe.", "The forces are those of the ferromagnetic state that was calculated, at 0 K. Heat that the spins carry is left out, and so is their scattering of phonons. That scattering would lower the lattice's part, above all where the spins are disordered. In our test at 300 K, MnF₂, MnO and MnTe, and NiO and Fe₂O₃ with a U, came out at 0.7 to 1.4 times their measured conductivities, but Cr₂O₃ at 3.4 times.", "The strongest bonds set the cubic forces' share, which says little of a loosely held atom.", "The carriers' medians are weighted by the heat that each mode carries, and that of the free path needn't be the product of the other two. These medians follow whichever modes still carry the heat, so more scattering can raise them.", "Branches are counted from the lowest at each wavevector.", "The phonons' mesh has 375 wavevectors, and a listed mode's share of the heat is that of all its equivalent wavevectors together. The modes nearest Γ also stand for the longer waves that the mesh misses, so their shares, and those of the lowest frequencies, depend on the mesh.", "Tunnelling between branches is in the conductivity, and is left out of the shares of the heat and of the medians.", "The heat capacity and the diffusivity too are the vibrations' alone.", "Wavevectors q are in the reciprocal axes of the conventional cell.", "The remaining notes are on the crystal's structure and ground state.", "In our tests on oxides, the gap in r²SCAN with a U missed measured ones by 0.5 eV on average, and was about as often too wide as too narrow.", "r²SCAN+U can choose the wrong magnetic order, or give one to a crystal that really has none."], "caution": "Some of these results are doubtful; see the notes after them.", "values": {"conductivity_W_per_m_K": 3.0, "conductivity_by_axis_W_per_m_K": {"a": 2.4, "b": 2.4, "c": 4.1}, "isotopically_pure_conductivity_W_per_m_K": 3.0, "conductivity_in_100_nm_grains_W_per_m_K": 2.6, "conductivity_by_axis_within_one_100_nm_grain_W_per_m_K": {"a": 2.0, "b": 2.0, "c": 3.7}, "frequency_below_which_heat_is_carried_in_100_nm_grains_cm-1": {"50%": 86, "90%": 265}, "percent_of_heat_by_the_lowest_three_branches_in_100_nm_grains": 58, "lattice_thermal_diffusivity_mm2_per_s": 1.0, "isochoric_heat_capacity_MJ_per_m3_K": 2.96, "heat_carriers": {"median_free_path_nm": 9.1, "median_speed_km_per_s": 3.2, "median_lifetime_ps": 2.7, "percent_of_heat_capacity_that_carries_half_the_heat": 1.0}, "frequency_below_which_heat_is_carried_cm-1": {"50%": 78, "90%": 243}, "percent_of_heat_by_frequency_cm-1": {"0 to 50": 30, "50 to 100": 35, "100 to 150": 12, "150 to 200": 7, "200 to 250": 7, "250 to 300": 4, "300 to 350": 1, "over 350": 4}, "percent_of_heat_by_branch": {"1": 18, "2": 23, "3": 23, "4": 3, "5": 1, "6": 1, "7 to 66": 31}, "modes_that_carry_the_most_heat": [{"branch": 3, "at": "q = (1/5, 0, 0)", "equivalent_wavevectors": 6, "frequency_cm-1": 48, "speed_km_per_s": 5.9, "lifetime_ps": 9.4, "percent_of_heat": 6.4}, {"branch": 2, "at": "q = (1/5, 0, 0)", "equivalent_wavevectors": 6, "frequency_cm-1": 27, "speed_km_per_s": 3.4, "lifetime_ps": 14, "percent_of_heat": 3.2}, {"branch": 3, "at": "q = (0, 0, 1/5)", "equivalent_wavevectors": 2, "frequency_cm-1": 40, "speed_km_per_s": 6.4, "lifetime_ps": 13, "percent_of_heat": 2.7}, {"branch": 2, "at": "q = (1/5, 0, 1/5)", "equivalent_wavevectors": 6, "frequency_cm-1": 37, "speed_km_per_s": 3.7, "lifetime_ps": 12, "percent_of_heat": 2.6}, {"branch": 2, "at": "q = (0, 1/5, 1/5)", "equivalent_wavevectors": 6, "frequency_cm-1": 38, "speed_km_per_s": 3.7, "lifetime_ps": 12, "percent_of_heat": 2.5}, {"branch": 3, "at": "q = (0, 1/5, 1/5)", "equivalent_wavevectors": 6, "frequency_cm-1": 57, "speed_km_per_s": 5.5, "lifetime_ps": 5.0, "percent_of_heat": 2.4}, {"branch": 3, "at": "q = (1/5, 0, 1/5)", "equivalent_wavevectors": 6, "frequency_cm-1": 60, "speed_km_per_s": 5.6, "lifetime_ps": 4.5, "percent_of_heat": 2.2}, {"branch": 1, "at": "q = (1/5, 0, 0)", "equivalent_wavevectors": 6, "frequency_cm-1": 25, "speed_km_per_s": 3.1, "lifetime_ps": 12, "percent_of_heat": 2.2}], "heat_capacity_weighted_anharmonic_linewidth_percent_of_frequency": 4.8, "cubic_forces_at_classical_thermal_displacements_percent_of_harmonic": 21, "four_phonon_percent_of_heat_carrying_phonons_scattering": 11, "tunnelling_percent_of_conductivity": 23}, "structure": {"cell": {"a": 9.599, "c": 10.982}, "sites": [["Sr", "18e", 0.3702, 0, 0.25], ["Fe", "6a", 0, 0, 0.25], ["Rh", "6b", 0, 0, 0], ["O", "36f", 0.0198, 0.1704, 0.3786]], "relaxed_in": "r²SCAN+U (U = 2.5 eV on Fe)", "starting_structure": "a guess, made by putting other elements into another crystal's structure, and relaxing or resizing it with learned potentials"}, "ground_state": {"method": "r²SCAN+U", "program": "dft", "energy_above_hull_meV_per_atom": 0, "magnetic_order": "ferromagnetic", "kind_of_order_is_decided_in_this_method": false}, "notes_on_the_results": {"notes": ["The conductivity would be 10% higher without four-phonon scattering, and 1% higher in the relaxation-time approximation.", "Our own correction for the longest sound waves, which phono3py's mesh samples poorly, gives 10% of the conductivity.", "The grains' walls are taken to scatter every phonon. The conductivity in grains includes 0.68 W/(m K) of tunnelling, which was calculated again with the walls' scattering added to the modes' widths. The values by axis within one grain include tunnelling.", "Tunnelling isn't calculated again for the mean values without four-phonon scattering and with one isotope of each element, but is held at 0.68 W/(m K).", "By the fitted force constants, the lowest optical mode at Γ is 111 cm⁻¹, with 96% of its kinetic energy on Sr; and the lowest mode of the waves that double the cell, at q = (1/2, 0, 1/2), is 76 cm⁻¹, moving the atoms mostly perpendicular to c, with 58% of its kinetic energy on Sr, 16% on O, 15% on Rh and 10% on Fe. A mode can be low because its atoms are heavy, so these shares needn't show which atom is held most loosely.", "At 600 K its phonons are strongly damped. Heat then also shifts their frequencies, which is left out, and can change the value by a third or more.", "A separate calculation of its harmonic spectrum, by frozen waves, found no imaginary mode at its own wavevectors.", "The remaining notes are on the crystal's structure and ground state.", "The magnetic order is undecided, since the lowest states are too close to rank with confidence.", "The gap depends on the order: in r²SCAN+U and on the same k-points, another state, with opposed spins and no net moment, has a gap that is 0.13 eV wider."]}, "run_times": {"this_property": ["Drawing of randomly displaced supercells: 2 s on 4 vCPUs (AMD EPYC).", "r²SCAN+U single point, 68 runs (spin-polarised): from 15 s (88 atoms, 4 k-points) to 99 s (110 atoms, 9 k-points) on 16 vCPUs (AMD EPYC), summing to 51 min.", "PBEsol+U single point, 2 runs (22 atoms, spin-polarised): 14 s (54 k-points) and 28 s (128 k-points) on 4 vCPUs (AMD EPYC).", "PBEsol+U relaxation (22 atoms, 54 k-points, spin-polarised, 5 steps): 13 s on 16 vCPUs (AMD EPYC).", "PBEsol+U single point with band energies, 2 runs (22 atoms, 128 k-points, spin-polarised): 13 s (bands at 20 k-points) and 18 s (bands at 42 k-points) on 16 vCPUs (AMD EPYC).", "PBEsol+U DFPT permittivity and Born charges with their ground state (22 atoms, 108 k-points, further k-points of its own for the field's response, spin-polarised): 1.9 min on 16 vCPUs (AMD EPYC).", "phono3py and FourPhonon, phonon Boltzmann transport with three-phonon scattering and randomly sampled four-phonon processes, after a fit of force constants to given forces (22 atoms, 375 three-phonon q-points): 4.8 min on 16 vCPUs (AMD EPYC).", "Together these used 16 vCPU-hours."]}}